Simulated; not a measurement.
{"formula": "CrNi9Zn2", "space_group": "P4/mmm", "property": "magnetic moments under pressure", "method": {"name": "r²SCAN, from cells of slightly less and more volume with the shape and atoms relaxed, at 0 K", "program": "dft", "known_error": "In our tests of r²SCAN on three strongly magnetic metals, the net moment's fall with pressure was within 12% of the measured one in two of them, but three times too small in YFe₂, and in 29 crystals whose d ln m/d ln V was 1 or more, another meta-GGA found no magnetic order in half, and typically differed by a factor of two in the rest."}, "notes": ["The remaining notes are on the crystal's structure and ground state.", "r²SCAN puts the magnetic metals Cr, Fe and Co too low in energy beside many of their compounds, so one that has been made can seem unstable, most of all where that element is among its competing phases.", "r²SCAN can give a metal moments that are too large, or that the real one lacks, and can choose the wrong order."], "structure": {"cell": {"a": 3.523, "c": 10.604}, "sites": [["Cr", "1a", 0, 0, 0], ["Ni", "1c", 0.5, 0.5, 0], ["Ni", "2e", 0, 0.5, 0.5], ["Ni", "2h", 0.5, 0.5, 0.3327], ["Ni", "4i", 0, 0.5, 0.1648], ["Zn", "2g", 0, 0, 0.3341]], "relaxed_in": "r²SCAN", "starting_structure": "a calculated one from the Alexandria database"}, "values": {"log_moment_slope_with_log_volume": 1.69, "hydrostatic_bulk_modulus_GPa": 193}, "ground_state": {"method": "r²SCAN", "program": "dft", "energy_above_hull_meV_per_atom": 6, "magnetic_order": "ferrimagnetic"}, "notes_on_the_results": {"notes": ["With 2% less and more volume (steps of 0.02 in ln V), and the shape and atoms relaxed, in the same magnetic order, the pressure changes by +4.06 and −3.68 GPa, which is a bulk modulus of 193 GPa. Each 1% of volume changes a by 0.33% and c by 0.33%.", "The integral of the spin density's size, which is 0.58 μB per atom, changes by −3.41% when squeezed and by +3.36% when stretched, so d ln m/d ln V is 1.69. The net moment changes by 0.000 and +0.004 μB per formula unit."]}, "run_times": {"this_property": ["r²SCAN relaxation in a fixed cell, 7 runs (12 atoms, 726 k-points, spin-polarised): from 15 s (1 step) to 26 s (3 steps) on 16 vCPUs (AMD EPYC), summing to 2.2 min."]}}